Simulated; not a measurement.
{"formula": "GeSiS4", "space_group": "I-4", "property": "point defect", "of": {"defect": "interstitial H"}, "method": {"name": "HSE06 supercell at one k-point, with the atoms held where r²SCAN left them after a search in PBEsol, and corrected for its size", "program": "VASP 6.6.1, with our DFT code for the band gap and the permittivities, and pydefect 0.10.1 for the correction", "known_error": "This sort of defect wasn't checked systematically, but donors' levels deeper than 0.1 eV were 0.3 eV from measured ones on average, and anion vacancies' 0.5 eV."}, "notes": ["Charges from +1 to −1 were calculated, in a supercell of 48 atoms whose images lie 11.2 Å apart. There, at one mean-value k-point, away from Γ, VASP relaxed ten defect structures with PBEsol, and then, with r²SCAN, the best at each charge that the defect held. A relaxation stops, often at its first step in the second functional, once it is predicted to gain under 4 meV more in the first or 8 meV in the second, and that gain is counted. One that runs out of steps may have up to 50 meV left. The size correction (after Kumagai and Oba) uses a static permittivity of 7.2 to 8.6 by axis.", "Only its likeliest places were calculated, so a lower one may have been missed. Only the nearest neighbours are listed, so longer bonds may be left out.", "The remaining notes are on the crystal's structure and ground state.", "The gap in r²SCAN is typically 20 to 30% too narrow, by our tests."], "caution": "Some of these results are doubtful; see the notes after them.", "structure": {"cell": {"a": 5.616, "c": 8.853}, "sites": [["Ge", "2a", 0, 0, 0], ["Si", "2c", 0, 0.5, 0.25], ["S", "8g", 0.223, 0.2591, 0.1288]], "relaxed_in": "r²SCAN", "starting_structure": "a calculated one from the Alexandria database"}, "values": {"host_band_gap_eV": 3.58, "stable_charges": [1, -1], "transition_levels": [{"charges": "+1/-1", "above_valence_band_eV": 2.43, "below_conduction_band_eV": 1.15}]}, "ground_state": {"method": "r²SCAN", "program": "our DFT code", "energy_above_hull_meV_per_atom": 9, "magnetic_order": "none"}, "notes_on_the_results": {"notes": ["VASP then ran HSE06 on four of the defect's structures and on the perfect cell, with the atoms held. Those are the states that were stable in r²SCAN or might become so, and the hybrid hasn't tested any other charge. The valence-band top is the perfect cell's highest level, moved by r²SCAN's step from its k-point to the true top, and the gap of 3.6 eV is HSE06's by our DFT code.", "As the Fermi level rises through the gap, the defect's charge goes from +1 to −1. (+1/−1) lies 2.43 eV above the valence-band top and 1.15 eV below the conduction-band bottom. It takes more than one electron at once (negative U), and there the charge 0 lies 0.21 eV higher.", "Counting from the valence-band top, the study from r²SCAN's energies, in the same gap, has (+1/−1) at 2.40 eV.", "At a charge of +1, it has 1 S at 1.38 Å. At a charge of −1, it has 1 S at 1.35 Å.", "HSE06 often makes so wide a gap too narrow, by a few tenths of an eV or, in the widest, by over 2 eV, so levels may lie further from one edge or both than is given, and one just inside the true gap may be missed."]}, "run_times": {"this_property": ["Our DFT code, r²SCAN single point (6 atoms, 4×4×4 k-mesh): 13 s on 4 vCPUs (AMD EPYC 7571).", "Our DFT code, HSE06 single point with band energies (6 atoms, 4×4×4 k-mesh, bands at 2 k-points): 17 s on 16 vCPUs (AMD EPYC).", "Our DFT code, r²SCAN single point with band energies (6 atoms, 5×5×5 k-mesh, bands at 4 k-points): 7 s on 4 vCPUs (AMD EPYC).", "Our DFT code, r²SCAN DFPT Γ-point phonons, permittivity and Born charges with their ground state (6 atoms, 4×4×4 k-mesh, further k-points of its own for the field's response): 29 s on 4 vCPUs (Intel Xeon Platinum 8488C).", "pydefect, finite-size charge corrections, 17 runs: 1 to 2 s each on 4 vCPUs, summing to 32 s.", "Its runs, timed or not, include those on the perfect crystal, and the semilocal search for the defect's structures."]}}